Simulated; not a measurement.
{"material": "amorphous SiO₂/largely crystalline HfO₂ with an oxide layer of 75% Al and 25% Te", "family": "dipole layers between amorphous silica and largely crystalline hafnia", "design": {"dopant": "Al", "codopant": "Te", "share": 25}, "added_cations_1e14_per_cm2": {"Al": 5.44, "Te": 1.81}, "method": "Learned potentials made this structure. NEP89 quenched the two films, and PET-MAD relaxed them, and then, with every mass set to 25 u, melted the middle of the stack at 5000 K, held it at 3200 K for 4.5 ps, cooled it to 1400 K in 9 ps and then to 100 K, and relaxed it. r²SCAN at 500 eV (PAW, Γ point, dipole correction) then relaxed it for up to 12 steps, towards 0.12 eV/Å. Atoms tagged 0 stayed where the potentials put them, and those tagged 2 moved as one body. The undoped stacks' and crystalline oxides' values were calculated beforehand in the DFT code, with the same PAW files. A threshold shift is the vacuum step of a blank, which is the same stack with a layer of HfO₂, less this stack's.", "check_against_measurements": "This method missed its check: for six elements, differences between mean shifts were 0.32 V off, where 0.25 was allowed and predicting no change gives 0.44. That supports a large change's direction, and not its size. The other quantities are unchecked. Measured with Al alone, in other stacks: +40 mV for each 10¹⁴/cm² (Suarez-Segovia et al., IEEE Electron Device Letters), and +0.12 V for 0.56 nm of its oxide (Zheng et al., IEEE Transactions on Electron Devices, 2022). No measured shift was compared for Te.", "limits": "There is no silicon channel, gate metal or fixed charge, and the layer was put at the interface by hand. The potentials have no explicit long-range electrostatics. PET-MAD's energies favour large dipoles more than r²SCAN's do, so it probably exaggerates differences between layers. The slab's free faces can set its gap. The melt's height is fixed by an assumed volume for each oxide, which the added thickness mostly repeats.", "note": "This is one small glass. Its step scatters from glass to glass by 0.6 to 1.2 V, depending on the layer, so only the mean of many is a prediction. A state's shares are as the DFT code divides it among the atoms, and another division would give other shares.", "zero_of_the_shifts": "The blank only adds HfO₂ to HfO₂, which should shift nothing, yet its vacuum step lies 0.26 ± 0.05 V from that of the stack with no layer, for an unknown cause. So the zero of these shifts is unsure by about that much, and those from the blank were mostly more negative than the measured ones. This layer's mean shift is negative from the blank and positive from the stack with no layer, so the calculation doesn't show which way it moves a threshold.", "threshold_shift_of_all_cells_V": {"mean": -0.056, "standard_error": 0.079, "cells": 127, "mean_from_the_stack_with_no_layer": 0.21}, "r2SCAN": {"vacuum_step_hafnia_less_silica_eV": -1.028, "slab_gap_eV": 2.748, "highest_filled_state_shares": {"Si": 0.0, "O": 0.78, "Hf": 0.07, "Al": 0.0, "Te": 0.16}, "lowest_empty_state_shares": {"Si": 0.02, "O": 0.45, "Hf": 0.01, "Al": 0.01, "Te": 0.51}, "threshold_shift_V": -0.22, "largest_force_left_eV_per_angstrom": 0.078, "dopants": {"Al": {"effective_coordination_number": 3.95, "oxygen_bond_angstrom": 1.79, "share_of_its_oxygens_on_Si": 0.4, "share_of_its_oxygens_on_Hf": 0.6}, "Te": {"effective_coordination_number": 3.2, "oxygen_bond_angstrom": 1.964, "share_of_its_oxygens_on_Si": 0.29, "share_of_its_oxygens_on_Hf": 0.71}}, "Si_O_Si_bridges": 40, "oxygens_on_one_Si": 16, "O_O_bonds": 0}, "structure_from_the_learned_potentials": {"cell_angstrom": [10.5, 10.5, 29.0], "elements": "Si O O O O O O Si O Si O O Si O Si Si O O O O O O O Si O Si Si Si O Si O O Si O Si O O O Si Si O O O O O O Si Si O O O O O O Si Si O O O O O Si Si O O O O Si O Si O Si Hf O O Hf O O Hf Hf Hf O O Hf O O Hf O O O O O O Hf Hf O O Hf O O O O O O O O Hf O O Hf O O Hf Hf O O Hf O O O O O O Hf O Hf O O O Hf O O O Hf Hf Hf Hf O O O O O Hf Hf O O Al Al O Al O O O Al O Te Te O O O Al O Al O O", "tags": "111010101010111010011001010101100011111010010110000111001101001101000001211112221112221121212212111211121112221221221211222121111212212121212222111111111111111111111", "positions_angstrom": [[8.254, 3.153, 11.55], [0.738, 0.297, 10.514], [0.851, 4.552, 14.05], [4.388, 4.452, 6.189], [3.253, 10.06, 11.006], [7.135, 4.186, 6.122], [2.227, 6.566, 13.785], [8.097, 5.47, 6.497], [4.942, 3.966, 10.72], [2.338, 1.19, 5.933], [6.047, 1.615, 9.901], [5.652, 2.505, 7.566], [5.466, 7.244, 9.751], [6.919, 6.537, 10.01], [1.473, 5.533, 12.814], [0.326, 8.301, 8.558], [9.132, 8.156, 12.475], [5.387, 7.601, 8.166], [7.51, 8.94, 7.1], [8.129, 0.048, 13.334], [4.05, 8.465, 12.864], [2.685, 3.723, 7.901], [7.8, 0.941, 7.69], [0.332, 1.836, 10.732], [9.202, 10.196, 5.544], [4.736, 2.353, 10.598], [0.176, 9.542, 5.876], [4.591, 9.384, 11.676], [9.549, 5.746, 5.796], [4.286, 5.168, 11.574], [0.379, 6.178, 11.822], [5.148, 8.707, 5.905], [6.307, 1.23, 8.338], [0.181, 9.492, 7.49], [1.785, 9.567, 10.64], [6.04, 4.997, 15.635], [9.909, 7.959, 9.901], [4.256, 6.363, 10.475], [7.35, 5.182, 9.239], [5.132, 10.328, 6.161], [6.992, 2.591, 12.328], [1.743, 5.409, 5.961], [5.978, 4.854, 8.403], [5.414, 8.628, 10.522], [0.517, 6.892, 7.768], [3.478, 1.987, 9.633], [6.358, 5.218, 17.25], [0.481, 6.482, 6.194], [0.49, 7.967, 5.408], [2.345, 2.781, 5.476], [3.814, 0.568, 5.616], [5.622, 0.028, 12.067], [1.754, 8.723, 9.261], [2.684, 4.6, 12.078], [2.765, 4.144, 6.331], [6.256, 7.944, 6.836], [7.897, 4.169, 10.36], [7.723, 8.368, 14.761], [8.501, 5.274, 8.073], [4.177, 2.077, 12.098], [6.557, 0.323, 5.498], [7.849, 10.387, 6.429], [8.809, 9.128, 13.786], [1.166, 8.61, 11.807], [1.267, 0.123, 5.304], [1.056, 2.435, 12.048], [5.297, 0.058, 7.787], [2.272, 2.344, 8.646], [1.971, 1.234, 7.517], [5.749, 4.013, 7.012], [7.004, 6.656, 6.217], [10.326, 7.729, 11.494], [10.037, 2.212, 23.261], [2.308, 9.023, 18.002], [7.262, 4.16, 20.098], [8.903, 0.508, 17.832], [7.312, 0.501, 19.983], [3.639, 3.961, 23.688], [2.197, 7.46, 22.166], [4.788, 5.709, 23.254], [1.718, 5.585, 15.979], [2.029, 7.477, 20.053], [10.154, 7.061, 19.182], [10.035, 5.712, 23.27], [6.037, 5.71, 21.669], [6.079, 0.459, 23.635], [3.576, 0.183, 18.468], [5.239, 2.135, 15.04], [8.887, 7.463, 23.696], [0.978, 7.334, 15.976], [8.891, 0.468, 23.696], [2.656, 6.146, 17.774], [8.888, 3.96, 23.691], [4.786, 9.207, 23.26], [8.535, 5.674, 19.557], [0.787, 9.205, 21.684], [7.508, 9.304, 17.9], [6.433, 1.049, 13.469], [2.36, 9.488, 15.082], [0.83, 3.963, 23.634], [7.487, 7.4, 20.044], [9.077, 3.524, 15.597], [8.03, 2.388, 18.082], [3.315, 9.208, 21.872], [10.416, 9.627, 17.372], [5.638, 6.578, 17.736], [0.723, 9.172, 19.295], [8.566, 2.213, 21.872], [0.831, 0.462, 23.634], [7.452, 7.462, 22.163], [10.003, 0.294, 19.618], [3.639, 7.46, 23.687], [10.038, 9.211, 23.271], [6.536, 2.394, 19.416], [8.565, 9.214, 21.885], [3.311, 5.71, 21.871], [6.674, 9.492, 15.992], [0.794, 2.211, 21.679], [3.192, 1.448, 17.008], [5.368, 10.188, 14.611], [0.785, 5.715, 21.682], [3.318, 2.209, 21.878], [6.08, 3.967, 23.635], [0.67, 2.244, 19.577], [3.64, 0.458, 23.691], [6.528, 9.114, 19.612], [2.021, 0.496, 19.831], [4.656, 9.623, 16.893], [5.617, 3.779, 17.717], [7.453, 0.463, 22.168], [10.444, 2.039, 17.686], [8.564, 5.713, 21.881], [6.079, 7.456, 23.63], [3.65, 0.658, 15.278], [7.45, 3.963, 22.162], [3.954, 7.754, 17.58], [4.786, 2.21, 23.267], [7.946, 5.207, 17.662], [6.04, 2.216, 21.684], [4.642, 8.808, 19.23], [0.829, 7.462, 23.644], [6.04, 9.206, 21.677], [2.201, 3.96, 22.162], [2.202, 0.459, 22.164], [9.241, 2.018, 10.92], [10.168, 9.443, 14.559], [3.063, 8.107, 14.208], [9.462, 3.586, 17.442], [0.895, 2.635, 9.446], [4.886, 3.465, 16.068], [4.084, 7.242, 15.454], [0.416, 4.687, 17.073], [2.02, 3.653, 19.983], [0.719, 9.044, 15.861], [3.558, 4.535, 15.49], [10.076, 2.981, 14.139], [1.268, 5.816, 19.307], [2.51, 1.902, 14.262], [4.927, 5.527, 12.996], [4.932, 1.33, 19.18], [2.654, 2.593, 12.711], [9.132, 3.907, 12.762], [4.69, 5.727, 14.7], [9.85, 4.082, 19.331], [7.819, 0.534, 16.054]]}, "structure_after_r2SCAN": {"cell_angstrom": [10.5, 10.5, 29.0], "elements": "Si O O O O O O Si O Si O O Si O Si Si O O O O O O O Si O Si Si Si O Si O O Si O Si O O O Si Si O O O O O O Si Si O O O O O O Si Si O O O O O Si Si O O O O Si O Si O Si Hf O O Hf O O Hf Hf Hf O O Hf O O Hf O O O O O O Hf Hf O O Hf O O O O O O O O Hf O O Hf O O Hf Hf O O Hf O O O O O O Hf O Hf O O O Hf O O O Hf Hf Hf Hf O O O O O Hf Hf O O Al Al O Al O O O Al O Te Te O O O Al O Al O O", "tags": "111010101010111010011001010101100011111010010110000111001101001101000001211112221112221121212212111211121112221221221211222121111212212121212222111111111111111111111", "positions_angstrom": [[8.335, 3.168, 11.552], [0.81, 0.293, 10.508], [0.989, 4.519, 13.988], [4.388, 4.452, 6.189], [3.33, 10.031, 10.958], [7.135, 4.186, 6.122], [2.362, 6.554, 13.719], [8.097, 5.47, 6.497], [5.011, 3.951, 10.68], [2.338, 1.19, 5.933], [6.068, 1.606, 9.896], [5.652, 2.505, 7.566], [5.513, 7.238, 9.742], [6.953, 6.516, 10.009], [1.588, 5.524, 12.766], [0.326, 8.301, 8.558], [9.235, 8.097, 12.465], [5.387, 7.601, 8.166], [7.51, 8.94, 7.1], [8.259, 0.002, 13.285], [4.185, 8.457, 12.815], [2.685, 3.723, 7.901], [7.8, 0.941, 7.69], [0.397, 1.828, 10.739], [9.202, 10.196, 5.544], [4.758, 2.345, 10.578], [0.176, 9.542, 5.876], [4.684, 9.394, 11.63], [9.549, 5.746, 5.796], [4.374, 5.152, 11.543], [0.491, 6.154, 11.773], [5.148, 8.707, 5.905], [6.307, 1.23, 8.338], [0.181, 9.492, 7.49], [1.852, 9.556, 10.605], [6.248, 4.934, 15.578], [9.939, 7.953, 9.905], [4.304, 6.365, 10.464], [7.363, 5.158, 9.238], [5.132, 10.328, 6.161], [7.078, 2.617, 12.34], [1.743, 5.409, 5.961], [5.978, 4.854, 8.403], [5.516, 8.633, 10.49], [0.517, 6.892, 7.768], [3.486, 1.988, 9.626], [6.588, 5.145, 17.188], [0.481, 6.482, 6.194], [0.49, 7.967, 5.408], [2.345, 2.781, 5.476], [3.814, 0.568, 5.616], [5.7, 0.05, 12.016], [1.777, 8.715, 9.228], [2.79, 4.583, 12.043], [2.765, 4.144, 6.331], [6.256, 7.944, 6.836], [7.953, 4.146, 10.339], [7.876, 8.324, 14.728], [8.501, 5.274, 8.073], [4.232, 2.072, 12.08], [6.557, 0.323, 5.498], [7.849, 10.387, 6.429], [8.947, 9.093, 13.753], [1.247, 8.592, 11.77], [1.267, 0.123, 5.304], [1.155, 2.431, 12.034], [5.297, 0.058, 7.787], [2.272, 2.344, 8.646], [1.971, 1.234, 7.517], [5.749, 4.013, 7.012], [7.004, 6.656, 6.217], [10.418, 7.697, 11.47], [10.377, 2.121, 23.186], [2.574, 8.962, 17.947], [7.589, 4.065, 20.031], [9.149, 0.432, 17.791], [7.629, 0.416, 19.881], [3.979, 3.87, 23.613], [2.536, 7.369, 22.091], [5.127, 5.618, 23.179], [1.893, 5.522, 15.891], [2.38, 7.39, 19.969], [10.494, 6.969, 19.119], [10.375, 5.62, 23.195], [6.377, 5.619, 21.594], [6.419, 0.368, 23.56], [3.861, 0.114, 18.413], [5.388, 2.108, 14.958], [9.227, 7.372, 23.622], [1.128, 7.263, 15.916], [9.23, 0.377, 23.621], [2.866, 6.106, 17.668], [9.228, 3.869, 23.616], [5.125, 9.116, 23.185], [8.829, 5.585, 19.471], [1.126, 9.114, 21.61], [7.752, 9.226, 17.811], [6.571, 1.016, 13.416], [2.53, 9.432, 15.037], [1.17, 3.872, 23.559], [7.819, 7.321, 19.961], [9.23, 3.516, 15.56], [8.304, 2.324, 18.025], [3.654, 9.117, 21.797], [10.661, 9.559, 17.32], [5.852, 6.496, 17.677], [1.013, 9.143, 19.241], [8.906, 2.122, 21.797], [1.17, 0.37, 23.56], [7.792, 7.371, 22.088], [10.277, 0.224, 19.563], [3.978, 7.368, 23.612], [10.377, 9.12, 23.197], [6.816, 2.313, 19.361], [8.905, 9.123, 21.81], [3.651, 5.619, 21.796], [6.869, 9.479, 15.95], [1.133, 2.12, 21.604], [3.474, 1.41, 16.974], [5.536, 10.164, 14.561], [1.125, 5.623, 21.608], [3.657, 2.118, 21.803], [6.419, 3.875, 23.56], [0.943, 2.204, 19.51], [3.979, 0.367, 23.616], [6.822, 9.023, 19.541], [2.312, 0.396, 19.773], [4.872, 9.559, 16.823], [5.856, 3.706, 17.659], [7.793, 0.372, 22.093], [10.708, 1.935, 17.599], [8.904, 5.622, 21.807], [6.418, 7.365, 23.556], [3.807, 0.627, 15.217], [7.79, 3.872, 22.088], [4.197, 7.698, 17.513], [5.125, 2.119, 23.192], [8.171, 5.162, 17.606], [6.379, 2.125, 21.609], [4.939, 8.75, 19.146], [1.169, 7.371, 23.569], [6.38, 9.115, 21.603], [2.541, 3.868, 22.087], [2.542, 0.368, 22.089], [9.312, 2.005, 10.96], [10.317, 9.405, 14.508], [3.243, 8.057, 14.168], [9.726, 3.476, 17.374], [0.897, 2.641, 9.439], [5.069, 3.411, 16.03], [4.284, 7.193, 15.384], [0.642, 4.576, 16.966], [2.34, 3.526, 19.898], [0.888, 8.97, 15.784], [3.759, 4.495, 15.434], [10.18, 2.972, 14.088], [1.599, 5.777, 19.236], [2.609, 1.869, 14.262], [5.057, 5.501, 12.944], [5.228, 1.228, 19.146], [2.739, 2.597, 12.723], [9.23, 3.928, 12.745], [4.902, 5.674, 14.656], [10.139, 3.97, 19.258], [8.015, 0.513, 16.014]]}, "run_times": ["melt and quench of 2 cells with the learned potential PET-MAD, 64 runs (165 atoms): 1,908 to 4,987 s each on 4 vCPUs (AMD EPYC, Intel Xeon).", "r²SCAN relaxation, 128 runs (165 atoms): 108 to 736 s each on 16 vCPUs (AMD EPYC, Intel Xeon).", "HSE06 single point, 4 runs (165 atoms): 373 to 729 s each on 16 vCPUs (AMD EPYC, Intel Xeon)."]}